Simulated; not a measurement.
{"formula": "Ag3Sc3SnSe8", "space_group": "R-3m", "property": "optical response and colour of a metal", "method": {"name": "r²SCAN", "program": "dft", "known_error": "In our tests on 21 metals, its reflectance near 633 nm missed the measured one by 4 percentage points in the median, but by 19 to 28 in copper, TiN and AuAl₂, and in an earlier test by 38 in VN."}, "notes": ["The spectrum is that of independent particles, without local fields or spin–orbit coupling. The free electrons' damping isn't calculated, but taken as 0.1 eV. The transitions between bands are smeared by 0.1 eV, and their lifetimes, which would smooth peaks and dips, are left out.", "A reflectance is a flat surface's at normal incidence, and the colour is that of its mirror reflection in daylight. They and ε are means over polarisations. The film is free-standing and has that mean ε, and the sunlight is AM1.5G. The sphere is far smaller than the wavelength, and a value for a range is a mean over photon energy.", "r²SCAN puts the filled d bands of Ag too high, so any transitions from them begin too low, in a true metal by some tenths of an eV.", "The remaining notes are on the crystal's structure and ground state.", "r²SCAN puts Cu's and Ag's filled d levels too high, so such a compound's gap is typically 0.6 to 1.1 eV too narrow, and can close."], "caution": "Some of these results are doubtful; see the notes after them.", "structure": {"cell": {"a": 7.81, "c": 19.923}, "sites": [["Ag", "9d", 0.5, 0, 0.5], ["Sc", "9e", 0.5, 0, 0], ["Sn", "3a", 0, 0, 0], ["Se", "6c", 0, 0, 0.2582], ["Se", "18h", 0.1678, 0.8322, 0.589]], "relaxed_in": "r²SCAN", "starting_structure": "a calculated one from the Alexandria database"}, "values": {"unscreened_plasma_energy_of_free_electrons_eV": null, "polarisation_of_plasmon_and_onset": "none, as they are those of the mean ε", "lowest_plasmon_eV": null, "interband_onset_eV": 1.06, "reflectance_percent": {"450 nm": 33, "550 nm": 32, "633 nm": 32, "650 nm": 32}, "permittivity_at_633_nm": {"ε1": 12, "ε2": 2.9}, "interband_ε2": {"0.5 eV": 0.86, "0.75 eV": 0.84, "1 eV": 0.89, "1.25 eV": 1.1, "1.5 eV": 1.1, "2 eV": 3.3, "3 eV": 6.7, "5 eV": 11}, "colour_CIELAB": {"L*": 64, "a*": -1, "b*": -1, "C*": 2}, "sunlight_absorbed_by_an_opaque_piece_percent": 70, "daylight_through_a_10_nm_film_percent": 53, "width_of_hyperbolic_range_eV": 0.0, "absorption_of_a_small_sphere_in_water_um2_per_um3": {"400 to 700 nm": 5.4, "700 to 1350 nm": 0.8}, "mean_interband_ε2_from_800_to_2500_nm": 0.97}, "ground_state": {"method": "r²SCAN", "program": "dft", "energy_above_hull_meV_per_atom": 41, "magnetic_order": "none"}, "notes_on_the_results": {"notes": ["In this method it is a semimetal, whose few free carriers depend on how the Fermi level is smeared. Their plasma energy comes out about 0.3 eV (0.3 across c and 0.1 along c), which is too rough to count as a value, and the plasmon gets none either.", "Up to 8 eV, the mean ε₂ of the transitions between bands has a local peak of 13 at 3.9 eV. It first reaches 1 at 1.06 eV.", "At 633 nm, depending on the polarisation, it reflects 34% across c and 29% along c, a contrast of 5 points.", "The absorption of a small sphere of it in water has no strong, clear peak between 0.5 and 5 eV, but rises to 38 μm² per μm³ by 5 eV. The sphere's plasmon needs ε₁ near −3.5 and a small ε₂.", "From 5.40 eV to 5.60 eV, ε₁ is negative for one polarisation and positive for another. But to count as hyperbolic it has to be larger in size than ε₂ in both, and no such range is 0.05 eV wide. Within that stretch it comes nearest at 5.51 eV, where ε is −0.71 + 9.4i across c and 0.82 + 10i along c."]}, "run_times": {"this_property": ["r²SCAN single point with independent-particle optics (15 atoms, 6×6×6 k-mesh, 230 bands, k·p interpolation between the k-points): 2.7 min on 4 vCPUs (AMD EPYC)."]}}